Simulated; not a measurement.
{"formula": "Pd4InSb", "space_group": "Pnma", "property": "electric field gradients and quadrupole couplings", "method": {"name": "r²SCAN", "program": "our DFT code", "known_error": "In our tests on 74 crystals, 83 quadrupole couplings of various elements lay typically 10% from the measured ones, and within 25% four times in five, though small ones can be far off."}, "notes": ["The gradients are for atoms at rest. Vzz is the tensor's principal value of largest size. A coupling is the size of eQVzz/h, for the isotope's tabulated quadrupole moment Q (Stone, IAEA, INDC(NDS)-0833, 2021). A site's number counts its element's sites in the structure's order.", "Spin–orbit coupling is left out, which can move the gradients at and beside In and Sb. In our tests it moved some heavy elements' by next to nothing, and Bi's in Bi₂Se₃ by over half."], "caution": "Some of these results are doubtful; see the notes after them.", "structure": {"cell": {"a": 7.307, "b": 3.31, "c": 17.064}, "sites": [["Pd", "4c", 0.0401, 0.25, 0.0668], ["Pd", "4c", 0.0508, 0.25, 0.7964], ["Pd", "4c", 0.1196, 0.25, 0.5595], ["Pd", "4c", 0.1177, 0.25, 0.3337], ["In", "4c", 0.2605, 0.25, 0.1902], ["Sb", "4c", 0.251, 0.25, 0.9402]], "relaxed_in": "r²SCAN", "starting_structure": "a calculated one from the Alexandria database"}, "values": {"sites": {"Pd1": {"Vzz_1e21_V_per_m2": 4.78, "asymmetry": 0.28, "isotope": "105Pd", "quadrupole_coupling_size_MHz": 76.3, "highest_NQR_line_MHz": 22.5}, "Pd2": {"Vzz_1e21_V_per_m2": -3.34, "asymmetry": 0.92, "isotope": "105Pd", "quadrupole_coupling_size_MHz": 53.4, "highest_NQR_line_MHz": 14.3}, "Pd3": {"Vzz_1e21_V_per_m2": 3.33, "asymmetry": 0.34, "isotope": "105Pd", "quadrupole_coupling_size_MHz": 53.1, "highest_NQR_line_MHz": 15.6}, "Pd4": {"Vzz_1e21_V_per_m2": 3.39, "asymmetry": 0.28, "isotope": "105Pd", "quadrupole_coupling_size_MHz": 54.2, "highest_NQR_line_MHz": 16.0}, "In": {"Vzz_1e21_V_per_m2": 12.1, "asymmetry": 0.26, "isotope": "115In", "quadrupole_coupling_size_MHz": 225, "highest_NQR_line_MHz": 37.3}, "Sb": {"Vzz_1e21_V_per_m2": 12.8, "asymmetry": 0.62, "Vzz_axis": "along b", "isotope": "121Sb", "quadrupole_coupling_size_MHz": 168, "highest_NQR_line_MHz": 47.3}}}, "ground_state": {"method": "r²SCAN", "program": "our DFT code", "energy_above_hull_meV_per_atom": 31, "magnetic_order": "none"}, "notes_on_the_results": {"notes": ["By Löwdin's projections, Sb's p orbital along the axis of Vzz holds 1.00 electrons, and the two across it 1.14 each on average. These counts move charge from anions to cations, so they compare only between sites with like neighbours, and to about 0.03 electron. In our tests an imbalance of under 0.2 electron followed the gradient poorly.", "The gradient at Pd1, Pd2, Pd3 and Pd4 is what is left of large parts that cancel. In our repeats of gradients over 0.3 × 10²¹ V/m² that passed our other checks, our DFT code's and VASP's sizes differed by over a quarter at 3 of 36 sites of Pd and 12 of 55 of Pt.", "At Pd1, Pd2, Pd3, Pd4 and In, a coarser mesh of k-points may change the gradient by up to a quarter, or by 0.04 × 10²¹ V/m² where it is small.", "Where the asymmetry is near 1, Vzz's sign and axis say little."]}, "run_times": {"this_property": ["Our DFT code, r²SCAN single point with electric field gradients, 2 runs (24 atoms): 36 s (220 k-points) and 69 s (462 k-points) on 16 vCPUs (Intel Xeon).", "Our DFT code, r²SCAN single point (24 atoms, 220 k-points): 48 s on 16 vCPUs (Intel Xeon).", "Together these used 41 vCPU-minutes."]}}